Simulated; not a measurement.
{"formula": "FrAgS", "space_group": "Cmcm", "property": "refractive index and optical absorption", "method": {"name": "r²SCAN+rVV10 by independent particles, moved to HSE06's gap, without excitons, local fields, phonons or spin–orbit coupling", "program": "dft", "known_error": "In our tests on 54 crystals with direct gaps over 1.2 eV, it missed the refractive index measured below the gap by 3% on average, while Abbe numbers were about a quarter too high, and absorption near the edge was often only half the measured."}, "notes": ["The onsets share the error of HSE06's gap. In our tests on 80 compounds of Cu or Ag, HSE06 missed the measured gap by 0.35 eV on average, and was usually too narrow.", "Coordinates of k are in the reciprocal axes of the conventional cell.", "The remaining notes are on the crystal's structure and ground state.", "Nearly all the compounds of Fr from which the hull is built are copies of like elements' compounds, so a missing competing phase is likelier than usual.", "r²SCAN+rVV10 puts Cu's and Ag's filled d levels too high, so such a compound's gap is typically 0.6 to 1.1 eV too narrow, and can close."], "values": {"refractive_index_at_long_wavelengths": 2.09, "electronic_permittivity": 4.39, "refractive_index_at_589_nm": 2.19, "refractive_index_at_589_nm_by_polarisation": {"along a": 2.04, "along b": 2.24, "along c": 2.29}, "birefringence_at_long_wavelengths": 0.207, "birefringence_at_589_nm": 0.248, "abbe_number": 14, "onset_of_direct_absorption_at_1_per_μm_eV": 3.49, "onset_above_band_gap_eV": 0.76, "onset_of_direct_absorption_at_10_per_μm_eV": 3.9, "direct_absorption_at_589_nm_per_μm": 0, "efficiency_of_an_ideal_solar_cell_0.5_μm_thick_by_direct_absorption_percent": 1.3}, "structure": {"cell": {"a": 7.115, "b": 8.774, "c": 6.505}, "sites": [["Fr", "4c", 0, 0.3735, 0.25], ["Ag", "4a", 0, 0, 0], ["S", "4c", 0, 0.8045, 0.25]], "relaxed_in": "r²SCAN+rVV10", "starting_structure": "a guess, made by putting other elements into another crystal's structure, with its cell estimated from like compounds, by learned potentials and a fit to DFT's volumes"}, "ground_state": {"method": "r²SCAN+rVV10", "program": "dft", "energy_above_hull_meV_per_atom": 0, "magnetic_order": "none"}, "notes_on_the_results": {"notes": ["Every transition is moved up by 0.62 eV, which makes the least direct gap 2.97 eV, as in HSE06. The band gap in HSE06 is 2.72 eV, and without phonons nothing is absorbed between the two.", "The transition across r²SCAN+rVV10's least direct gap, at a point near k = (0, 0.14, 0), is weak: its Kane energy 2|p|²/m is 0.03 eV, as a mean over polarisations (0.09 along a, 0.00 along b and 0.00 along c). The first transition at that point whose mean Kane energy is 1 eV or more lies 0.54 eV higher.", "Direct absorption that is under 1 per μm, but can still matter in a thick piece, begins at the least direct gap of 2.97 eV.", "The polarisations' onsets lie close together: their spread, from where one reaches 1 per μm to where all do, is 0.08 eV.", "Up to 10 eV, the mean ε₂, smoothed by 0.1 eV, has peaks of 6.9 at 5.3 eV and 3.6 at 8.1 eV.", "Sunlight (AM1.5G) offers 3.8 mA/cm² above the band gap of 2.72 eV, of which a film 500 nm thick on a mirror, with no reflection at its front, absorbs 0.6 by direct transitions. With only the radiative loss of a perfect absorber with that gap, a film's efficiency would be 1.3%."]}, "run_times": {"this_property": ["HSE06 single point with band energies (6 atoms, 48 k-points, bands at 1 k-point): 11 s on 16 vCPUs (Intel Xeon).", "r²SCAN+rVV10 single point with independent-particle optics, 2 runs (6 atoms, 96 k-points): 24 s (1 k-point for the optics, 13 empty bands) and 7.3 min (36 empty bands, k·p interpolation between the k-points) on 4 vCPUs (Intel Xeon).", "Together these used 34 vCPU-minutes."]}}